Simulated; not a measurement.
{"formula": "SrBiO3", "space_group": "R3", "property": "surface energy and band edges", "of": {"face": "(0 0 0 1)", "terminations": ["Sr, with 3 O at 1.04 Å beneath it as cut", "Sr, with 3 O at 0.82 Å beneath it as cut"]}, "method": {"name": "r²SCAN on a slab", "program": "dft"}, "notes": ["The cut breaks 19.2 Sr–O (2.59 to 2.64 Å) bonds per nm², for the two new faces together.", "The slab's two sides differ, so its energy and stress are their means, and any pair of numbers is in the order of the terminations.", "The slab is bare and stoichiometric. A learned potential (PET-OMat) chose its cut.", "The values leave out spin–orbit coupling.", "The remaining notes are on the crystal's structure and ground state.", "The gap in r²SCAN is typically 20 to 30% too narrow, by our tests."], "caution": "Some of these results are doubtful; see the notes after them.", "structure": {"cell": {"a": 6.001, "c": 15.801}, "sites": [["Sr", "3a", 0, 0, 0], ["Sr", "3a", 0, 0, 0.2686], ["Bi", "3a", 0, 0, 0.4842], ["Bi", "3a", 0, 0, 0.7834], ["O", "9b", 0.0628, 0.388, 0.066], ["O", "9b", 0.068, 0.7305, 0.55]], "relaxed_in": "r²SCAN", "starting_structure": "a calculated one from the Alexandria database", "slab": {"atoms": 40, "thickness_A": 21.1, "surface_cell": {"a": 6.0, "b": 6.0, "gamma": 120.0}}}, "values": {"mean_surface_energy_J_per_m2": null, "ionisation_energy_eV": null, "electron_affinity_eV": null}, "ground_state": {"method": "r²SCAN", "program": "dft", "energy_above_hull_meV_per_atom": 39, "magnetic_order": "none"}, "notes_on_the_results": {"notes": ["Those differ slightly, which adds to the error of any difference between the runs, and can by itself fail a check.", "As cut, the slab has an electric field inside, from a polar cut or from charge that passes between its sides, and it wasn't relaxed. Another termination of this face needn't have one. Such a field tilts a slab's levels, and makes its energy depend on its thickness. So its figures are unreliable, and none is given as a value.", "The remaining notes are on the crystal's structure and ground state.", "The crystal lies 39 meV per atom above another structure of this formula, a measured one (COD 1008815) in space group P2_1/c."], "on_the_method": {"known_error": "None applies, since it gives no value."}}, "run_times": {"this_property": ["The learned potential PET-OMat, first guess at the structure, which DFT may not use (10 atoms): 11 s on 4 vCPUs (AMD EPYC).", "The learned potential PET-OMat, screening and relaxations of candidate slabs, 6 runs (at most 128 atoms): from 66 s (1 face) to 5.9 min (14 faces) on 16 vCPUs, summing to 15 min.", "r²SCAN single point, 28 runs: from 12 s (20 atoms, 64 k-points) to 14 min (120 atoms, 36 k-points, cell with vacuum) on 16 vCPUs (AMD EPYC), summing to 72 min.", "r²SCAN single point, 9 runs: from 12 s (10 atoms, 80 k-points) to 35 s (40 atoms, 4 k-points, cell with vacuum) on 4 vCPUs (AMD EPYC), summing to 2.8 min.", "r²SCAN single point, 2 runs (40 atoms, cell with vacuum): 27 s (16 k-points) and 80 s (81 k-points) on 16 vCPUs (AMD EPYC).", "r²SCAN relaxation in a fixed cell, 5 runs (cell with vacuum): from 32 s (40 atoms, 6 k-points, 7 steps) to 13 min (120 atoms, 18 k-points, 10 steps) on 16 vCPUs (AMD EPYC), summing to 21 min.", "r²SCAN single point with band energies (60 atoms, 12 k-points, bands at 20 k-points, cell with vacuum): 93 s on 16 vCPUs (AMD EPYC).", "r²SCAN single point with band energies, 2 runs (10 atoms, bands at 1 k-point): 6 s (50 k-points) and 8 s (4×4×4 k-mesh) on 4 vCPUs (AMD EPYC).", "HSE06 single point with band energies (10 atoms, 4×4×4 k-mesh, bands at 1 k-point): 19 s on 16 vCPUs (AMD EPYC).", "HSE06 single point (40 atoms, 4 k-points, cell with vacuum): 45 s on 16 vCPUs (AMD EPYC).", "Together these used 30 vCPU-hours.", "These runs were for 9 cuts of its faces together."]}}